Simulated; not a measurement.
{"formula": "Ti4NiGe3", "space_group": "I4/mcm", "property": "orbital make-up of the electronic states", "method": {"name": "r²SCAN, with Löwdin's projections of the states", "program": "our DFT code", "known_error": "In our tests on 61 crystals, our DFT code and VASP agreed within 0.05 eV on a centre and 1 point on a share nine times in ten, but another choice of orbitals often changes a share by 10 to 60% of itself, and typically moves a centre by 0.1 eV, or by 0.3 for an early metal's d and 0.7 for a metal's p."}, "notes": ["Our DFT code projects the states on free atoms' orbitals, made orthogonal by Löwdin's method, and our own script averages over energy, so counts and shares are approximate.", "A shell's centre is the mean energy of the middle 80% of its filled states, over all its element's atoms, and its marks are the means around their 10% and 90% points. Its count includes its share of the bonds, so a formally empty shell has one too.", "Energies are from the Fermi level, and states are counted down to −12 eV, or −17 for Ti 3d, Ge 4s and Ge 4p. A shell may have gaps between its marks, so its centre is a mean and needn't be a level. Weight in a distant band can pull a mark far out, and the centre too.", "Densities of states are of both spins, and are converged to about 5%, except beside narrow peaks and in dips. Those at the Fermi level are averaged over about 0.1 eV, so beside a steep edge they take in its tail.", "The rest of the states lies in shells that aren't named, such as most elements' outer s, or in no orbital, as between the atoms. Most metals' empty p shells aren't projected on, so their neighbours' counts and shares take in part of that weight.", "The remaining notes are on the crystal's structure and ground state.", "r²SCAN can give a metal moments that are too large, or that the real one lacks, and can choose the wrong order."], "caution": "The crystal's structure or ground state is in some doubt; see the notes after the results.", "structure": {"cell": {"a": 9.85, "c": 4.958}, "sites": [["Ti", "16k", 0.0843, 0.2218, 0], ["Ni", "4b", 0, 0.5, 0.25], ["Ge", "4a", 0, 0, 0.25], ["Ge", "8h", 0.1506, 0.6506, 0]], "relaxed_in": "r²SCAN", "starting_structure": "a calculated one from the Alexandria database"}, "values": {"filled_shells": {"Ti 3d": {"electrons_per_atom": 3.0, "centre_eV": -1.85, "lower_mark_eV": -5.1, "upper_mark_eV": -0.3}, "Ni 3d": {"electrons_per_atom": 8.9, "centre_eV": -2.13, "lower_mark_eV": -3.6, "upper_mark_eV": -0.9}, "Ge 4s": {"electrons_per_atom": 1.4, "centre_eV": -9.45, "lower_mark_eV": -11.4, "upper_mark_eV": -5.7}, "Ge 4p": {"electrons_per_atom": 3.2, "centre_eV": -3.56, "lower_mark_eV": -6.2, "upper_mark_eV": -1.6}}, "states_at_the_fermi_level_per_eV_per_atom": 0.66, "mean_states_per_eV_per_atom_in_ranges_from_the_fermi_level": {"−1.5 to 0 eV": 0.77, "−0.3 to 0 eV": 0.66, "0 to 0.3 eV": 0.68, "0 to 1.5 eV": 0.78}, "shares_at_the_fermi_level_percent": {"Ti 3d": 81, "Ni 3d": 7, "Ge 4p": 6, "Ge 4s": 1, "the rest": 5}, "states_at_the_fermi_level_per_eV_per_atom_of_its_element": {"Ti 3d": 1.06, "Ni 3d": 0.38, "Ge 4s": 0.01, "Ge 4p": 0.11}}, "ground_state": {"method": "r²SCAN", "program": "our DFT code", "energy_above_hull_meV_per_atom": 103, "magnetic_order": "ferromagnetic", "kind_of_order_is_decided_in_this_method": false}, "notes_on_the_results": {"notes": ["Within 1.5 eV of the Fermi level the density of states, per eV and atom and averaged over about 0.1 eV, is highest (1.14) at −1.25 eV. Within 1.5 eV of the Fermi level it is lowest (0.56) at −0.75 eV.", "The remaining notes are on the crystal's structure and ground state.", "The magnetic order is undecided, since the lowest states are too close to rank with confidence."]}, "run_times": {"this_property": ["Our DFT code, r²SCAN single point with density of states (16 atoms, 8×8×8 k-mesh, 15×15×15 k-mesh for the density of states, spin-polarised): 4.2 min on 16 vCPUs (Intel Xeon)."]}}